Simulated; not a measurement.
{"formula": "AlSb", "space_group": "F-43m", "property": "the optical frequencies, with the atoms that move in each", "method": {"name": "lattice dynamics at Γ, starting from the crystal as relaxed in PBE0", "program": "our DFT code", "run_in": "PBE0", "as_run": ["Our DFT code calculated the vibrations at Γ by perturbation theory in PBE0, for the relaxed crystal."], "in_general": "The harmonic frequencies at the zone centre of the primitive cell are calculated in the ground state's own method and magnetic order, for a metal or an insulator. They leave out the longitudinal shift, anharmonicity and the rest of the zone, so they can't show that a crystal is stable. Against 15 or more crystals' measurements, r²SCAN's and HSE06's highest frequency was typically 2 or 3% off, more if soft. Our DFT code gives the force constants, or VASP the forces on displaced atoms, from which our own scripts take them. The scripts impose the crystal's symmetry and the acoustic sum rule, and find the modes."}, "notes": ["Our DFT code calculated the vibrations at Γ by perturbation theory in PBE0, for the relaxed crystal."], "values": {"lowest_optical_vibration_at_Γ_in_cm⁻¹": 321, "highest_vibration_at_Γ_without_the_longitudinal_shift_in_cm⁻¹": 321}, "structure": {"cell": {"a": 6.168}, "sites": [["Al", "4a", 0, 0, 0], ["Sb", "4c", 0.25, 0.25, 0.25]], "relaxed_in": "PBE0", "starting_structure": "a measured one from the Crystallography Open Database"}, "notes_on_the_results": {"notes": ["Optical vibrations at Γ in cm⁻¹: 321 (×3). Its kinetic energy is 82% Al and 18% Sb. In a polar crystal these are the transverse frequencies.", "Each element's frequency in cm⁻¹, if one of its atoms moved in every primitive cell, all in step, with the other atoms held, as a root mean square over sites and directions: Al 290 and Sb 137. The root mean square of all the frequencies at Γ, with the three acoustic ones as zero, is 227 cm⁻¹."]}, "run_times": {"this_calculation": ["Our DFT code, PBE0 DFPT Γ-point phonons with their ground state (2 atoms, 6×6×6 k-mesh): 97 s on 16 vCPUs (Intel Xeon)."]}}